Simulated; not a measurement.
{"material": "amorphous SiO₂/largely crystalline HfO₂ with an oxide layer of 75% Dy and 25% Ba", "family": "dipole layers between amorphous silica and largely crystalline hafnia", "design": {"dopant": "Dy", "codopant": "Ba", "share": 25}, "added_cations_1e14_per_cm2": {"Ba": 1.81, "Dy": 5.44}, "method": "Learned potentials made this structure. NEP89 quenched the two films, and PET-MAD relaxed them, and then, with every mass set to 25 u, melted the middle of the stack at 5000 K, held it at 3200 K for 4.5 ps, cooled it to 1400 K in 9 ps and then to 100 K, and relaxed it. r²SCAN in our DFT code at 500 eV (PAW, Γ point, dipole correction) then relaxed it for up to 12 steps, towards 0.12 eV/Å. Atoms tagged 0 stayed where the potentials put them, and those tagged 2 moved as one body. The undoped stacks' and crystalline oxides' values were calculated beforehand in our DFT code, with the same PAW files. A threshold shift is the vacuum step of a blank, which is the same stack with a layer of HfO₂, less this stack's. The learned potential is poor for open 4f shells, so it melted Y in place of Dy, and only the DFT relaxation tells the two apart. There Dy is trivalent, with its 4f electrons held in the core, so their levels are left out of the gap.", "check_against_measurements": "This method missed its check: for six elements, differences between mean shifts were 0.32 V off, where 0.25 was allowed and predicting no change gives 0.44. That supports a large change's direction, and not its size. The other quantities are unchecked. No measured shift was compared for Ba. Measured with Dy alone, in other stacks: about −0.25 V from a 1 nm cap, of which an unknown share reached the interface (Van Elshocht et al., Journal of Vacuum Science and Technology B 27, 209, 2009).", "limits": "There is no silicon channel, gate metal or fixed charge, and the layer was put at the interface by hand. The potentials have no explicit long-range electrostatics. PET-MAD's energies favour large dipoles more than r²SCAN's do, so it probably exaggerates differences between layers. The slab's free faces can set its gap. The melt's height is fixed by an assumed volume for each oxide, which the added thickness mostly repeats.", "note": "This is one small glass. Its step scatters from glass to glass by 0.6 to 1.2 V, depending on the layer, so only the mean of many is a prediction. A state's shares are as our DFT code divides it among the atoms, and another division would give other shares.", "caution": "Some of these results are doubtful; see the notes after them.", "zero_of_the_shifts": "The blank only adds HfO₂ to HfO₂, which should shift nothing, yet its vacuum step lies 0.26 ± 0.05 V from that of the stack with no layer, for an unknown cause. So the zero of these shifts is unsure by about that much, and those from the blank were mostly more negative than the measured ones.", "threshold_shift_of_all_cells_V": {"mean": -0.667, "standard_error": 0.075, "cells": 128, "mean_from_the_stack_with_no_layer": -0.402}, "r2SCAN": {"vacuum_step_hafnia_less_silica_eV": 0.997, "slab_gap_eV": 3.429, "highest_filled_state_shares": {"Si": 0.0, "O": 0.95, "Hf": 0.03, "Dy": 0.01, "Ba": 0.0}, "lowest_empty_state_shares": {"Si": 0.23, "O": 0.67, "Hf": 0.0, "Dy": 0.09, "Ba": 0.01}, "threshold_shift_V": -2.537, "largest_force_left_eV_per_angstrom": 0.091, "dopants": {"Ba": {"effective_coordination_number": 5.62, "oxygen_bond_angstrom": 2.708, "share_of_its_oxygens_on_Si": 0.82, "share_of_its_oxygens_on_Hf": 0.27}, "Dy": {"effective_coordination_number": 4.67, "oxygen_bond_angstrom": 2.234, "share_of_its_oxygens_on_Si": 0.68, "share_of_its_oxygens_on_Hf": 0.36}}, "Si_O_Si_bridges": 39, "oxygens_on_one_Si": 18, "O_O_bonds": 0}, "structure_from_the_learned_potentials": {"cell_angstrom": [10.5, 10.5, 30.0], "elements": "Si O Si O O O O Si Si Si O Si Si O O O O O Si O O O Si Si O O Si O O Si Si O Si O O O O O Si O O Si O O O O O Si Si O O O O Si Si O O O O O O Si Si O O O O Si O Si O O O Hf Hf O Hf Hf O Hf Hf O O O O O O O O O Hf Hf Hf O O O O O O O Hf Hf Hf Hf O O O O Hf O O O Hf O O Hf O O O O O Hf O O O O O Hf O O O O Hf O Hf Hf Hf Hf O O O O O Hf O Dy O Dy Dy O O O Dy O O Dy Ba Dy Ba O O O O", "tags": "1111100100001101100111010101011000010011100001010010110000011100101110112221112112112111112221111212111212121111121222121121221211121111121112211111111111111111111", "positions_angstrom": [[6.358, 7.048, 9.845], [0.3, 0.568, 12.464], [2.393, 3.699, 11.0], [2.132, 5.755, 14.324], [7.26, 0.488, 10.011], [4.228, 0.771, 6.213], [3.615, 0.023, 8.567], [8.002, 6.165, 12.172], [8.544, 1.323, 6.328], [1.654, 8.799, 6.833], [7.317, 7.693, 6.31], [6.32, 3.353, 6.365], [6.7, 6.157, 14.821], [7.409, 3.369, 10.116], [10.498, 6.438, 8.754], [3.186, 5.15, 10.872], [5.341, 6.967, 14.504], [3.289, 8.769, 6.664], [4.272, 9.977, 7.182], [6.538, 8.614, 10.254], [8.655, 2.066, 12.027], [7.811, 6.652, 13.708], [1.027, 1.058, 6.044], [6.007, 3.182, 9.322], [3.034, 5.487, 8.23], [5.038, 2.076, 9.908], [7.544, 6.204, 6.952], [6.646, 6.241, 11.221], [8.376, 9.32, 8.193], [2.155, 6.535, 15.74], [7.536, 3.185, 11.756], [3.107, 3.1, 7.339], [0.102, 6.146, 7.174], [7.594, 2.522, 5.78], [7.888, 10.376, 5.913], [7.541, 9.835, 12.451], [9.104, 5.886, 6.645], [1.35, 9.315, 8.374], [4.87, 1.838, 11.483], [9.845, 10.46, 9.955], [9.153, 6.97, 11.444], [2.081, 4.222, 7.874], [1.308, 1.248, 7.649], [0.946, 4.78, 6.867], [2.177, 1.953, 5.266], [2.639, 10.138, 13.055], [8.712, 1.345, 7.973], [6.621, 9.998, 11.175], [7.343, 9.203, 6.913], [6.665, 4.953, 6.372], [6.051, 2.695, 12.258], [1.139, 9.95, 5.786], [5.182, 0.228, 11.625], [4.005, 5.569, 9.501], [8.544, 0.18, 9.097], [5.803, 9.532, 7.304], [6.145, 2.661, 7.843], [0.892, 7.412, 6.524], [7.179, 6.339, 8.531], [7.166, 6.58, 16.35], [1.741, 3.534, 9.412], [7.111, 3.204, 15.462], [2.012, 0.276, 8.761], [4.918, 3.121, 5.528], [1.064, 3.577, 11.865], [10.025, 1.533, 5.684], [3.418, 2.584, 11.689], [1.564, 10.192, 11.878], [5.238, 4.58, 9.324], [3.613, 2.255, 6.039], [4.713, 7.01, 9.632], [8.217, 4.54, 12.31], [2.001, 9.667, 22.885], [9.007, 7.996, 24.016], [0.268, 5.559, 22.407], [0.136, 6.227, 20.414], [9.005, 2.671, 21.825], [9.005, 2.658, 17.995], [9.017, 4.57, 22.913], [5.506, 0.694, 16.878], [5.522, 7.92, 20.263], [7.258, 6.751, 24.143], [8.402, 2.408, 14.844], [7.372, 1.091, 21.641], [5.506, 1.604, 23.59], [3.757, 1.495, 17.87], [5.455, 10.006, 18.77], [1.989, 6.908, 18.705], [0.136, 1.258, 17.896], [5.371, 7.186, 18.405], [3.748, 0.268, 23.422], [7.25, 0.268, 23.434], [5.505, 8.004, 24.009], [2.007, 9.832, 19.15], [3.764, 3.66, 21.346], [7.662, 3.852, 16.878], [0.152, 3.702, 17.256], [3.76, 9.19, 24.726], [2.206, 4.309, 18.52], [9.008, 1.6, 23.606], [0.259, 0.268, 19.685], [1.845, 2.417, 17.694], [2.04, 8.017, 20.3], [3.768, 5.562, 22.406], [3.843, 6.332, 20.474], [2.007, 1.604, 23.588], [7.244, 6.34, 20.316], [1.996, 7.097, 22.209], [7.248, 5.519, 18.262], [3.65, 1.121, 21.619], [7.407, 1.286, 17.827], [3.854, 8.998, 20.601], [2.014, 2.663, 21.774], [5.518, 4.576, 22.903], [9.029, 9.696, 18.914], [0.247, 0.266, 23.433], [5.498, 7.096, 22.203], [3.758, 6.749, 24.146], [2.488, 8.104, 15.424], [0.253, 9.186, 24.734], [7.231, 8.972, 20.519], [7.201, 0.425, 19.672], [7.247, 9.189, 24.734], [3.503, 6.116, 16.633], [2.017, 4.574, 22.904], [0.258, 6.745, 24.152], [7.262, 3.65, 21.399], [7.273, 5.56, 22.405], [0.263, 3.624, 21.382], [8.981, 1.802, 19.861], [9.073, 7.035, 18.308], [5.507, 9.669, 22.874], [3.759, 0.472, 19.657], [0.208, 8.875, 20.652], [0.357, 5.516, 18.384], [9.002, 7.833, 20.198], [5.512, 2.675, 21.792], [2.004, 7.999, 24.014], [4.103, 10.108, 15.947], [8.923, 4.483, 18.93], [0.244, 1.06, 21.599], [9.011, 7.093, 22.208], [9.001, 9.663, 22.888], [3.808, 5.551, 18.566], [9.916, 9.829, 15.303], [2.018, 10.305, 15.205], [1.938, 1.812, 19.792], [8.672, 8.826, 16.811], [8.838, 0.466, 13.779], [1.833, 1.916, 15.763], [1.338, 8.7, 11.323], [0.731, 6.218, 16.491], [10.22, 8.102, 10.04], [1.82, 0.634, 10.361], [5.539, 4.582, 18.551], [10.42, 2.009, 10.845], [0.384, 3.923, 14.577], [4.875, 8.08, 16.349], [3.37, 7.37, 12.82], [6.595, 4.539, 14.653], [5.546, 1.661, 20.031], [5.889, 2.169, 15.617], [6.697, 9.526, 16.333]]}, "structure_after_r2SCAN": {"cell_angstrom": [10.5, 10.5, 30.0], "elements": "Si O Si O O O O Si Si Si O Si Si O O O O O Si O O O Si Si O O Si O O Si Si O Si O O O O O Si O O Si O O O O O Si Si O O O O Si Si O O O O O O Si Si O O O O Si O Si O O O Hf Hf O Hf Hf O Hf Hf O O O O O O O O O Hf Hf Hf O O O O O O O Hf Hf Hf Hf O O O O Hf O O O Hf O O Hf O O O O O Hf O O O O O Hf O O O O Hf O Hf Hf Hf Hf O O O O O Hf O Dy O Dy Dy O O O Dy O O Dy Ba Dy Ba O O O O", "tags": "1111100100001101100111010101011000010011100001010010110000011100101110112221112112112111112221111212111212121111121222121121221211121111121112211111111111111111111", "positions_angstrom": [[6.357, 7.045, 9.844], [0.271, 0.593, 12.406], [2.399, 3.698, 10.995], [2.063, 5.82, 14.078], [7.24, 0.48, 9.974], [4.228, 0.771, 6.213], [3.615, 0.023, 8.567], [8.024, 6.157, 12.129], [8.544, 1.323, 6.328], [1.654, 8.799, 6.833], [7.317, 7.693, 6.31], [6.32, 3.353, 6.365], [6.634, 6.235, 14.675], [7.404, 3.374, 10.096], [10.498, 6.438, 8.754], [3.19, 5.144, 10.857], [5.326, 7.09, 14.296], [3.289, 8.769, 6.664], [4.272, 9.977, 7.182], [6.525, 8.612, 10.237], [8.646, 2.054, 11.96], [7.838, 6.685, 13.641], [1.027, 1.058, 6.044], [6.0, 3.176, 9.325], [3.034, 5.487, 8.23], [5.021, 2.076, 9.907], [7.544, 6.204, 6.952], [6.658, 6.222, 11.197], [8.376, 9.32, 8.193], [2.069, 6.59, 15.502], [7.544, 3.192, 11.736], [3.107, 3.1, 7.339], [0.102, 6.146, 7.174], [7.594, 2.522, 5.78], [7.888, 10.376, 5.913], [7.575, 9.818, 12.393], [9.104, 5.886, 6.645], [1.35, 9.315, 8.374], [4.866, 1.843, 11.489], [9.848, 10.468, 9.938], [9.176, 6.935, 11.384], [2.081, 4.222, 7.874], [1.308, 1.248, 7.649], [0.946, 4.78, 6.867], [2.177, 1.953, 5.266], [2.647, 10.206, 12.941], [8.712, 1.345, 7.973], [6.619, 9.999, 11.156], [7.343, 9.203, 6.913], [6.665, 4.953, 6.372], [6.055, 2.715, 12.228], [1.139, 9.95, 5.786], [5.197, 0.238, 11.62], [4.01, 5.56, 9.496], [8.544, 0.18, 9.097], [5.803, 9.532, 7.304], [6.145, 2.661, 7.843], [0.892, 7.412, 6.524], [7.179, 6.339, 8.531], [7.051, 6.662, 16.2], [1.742, 3.536, 9.397], [6.952, 3.281, 15.277], [2.012, 0.276, 8.761], [4.918, 3.121, 5.528], [1.055, 3.583, 11.828], [10.025, 1.533, 5.684], [3.417, 2.59, 11.686], [1.532, 10.231, 11.818], [5.238, 4.577, 9.294], [3.613, 2.255, 6.039], [4.714, 7.001, 9.622], [8.26, 4.537, 12.269], [1.835, 9.695, 22.632], [8.841, 8.023, 23.762], [0.102, 5.587, 22.154], [0.004, 6.282, 20.165], [8.838, 2.71, 21.588], [8.852, 2.714, 17.786], [8.85, 4.597, 22.66], [5.374, 0.764, 16.646], [5.359, 7.953, 20.043], [7.092, 6.778, 23.89], [8.242, 2.473, 14.668], [7.188, 1.13, 21.387], [5.339, 1.631, 23.336], [3.576, 1.516, 17.595], [5.299, 10.064, 18.473], [1.837, 6.959, 18.447], [-0.03, 1.318, 17.654], [5.229, 7.226, 18.179], [3.582, 0.296, 23.169], [7.083, 0.295, 23.181], [5.338, 8.032, 23.756], [1.832, 9.866, 18.887], [3.595, 3.698, 21.091], [7.512, 3.926, 16.677], [-0.012, 3.772, 17.047], [3.594, 9.218, 24.472], [2.082, 4.36, 18.247], [8.842, 1.627, 23.352], [0.096, 0.314, 19.443], [1.686, 2.478, 17.467], [1.88, 8.053, 20.053], [3.602, 5.59, 22.152], [3.676, 6.383, 20.223], [1.841, 1.631, 23.334], [7.093, 6.384, 20.077], [1.83, 7.124, 21.956], [7.1, 5.552, 18.083], [3.483, 1.157, 21.364], [7.257, 1.36, 17.587], [3.699, 9.051, 20.328], [1.848, 2.697, 21.54], [5.352, 4.604, 22.649], [8.862, 9.735, 18.668], [0.081, 0.293, 23.179], [5.332, 7.124, 21.95], [3.591, 6.776, 23.893], [2.401, 8.16, 15.201], [0.087, 9.213, 24.481], [7.064, 9.016, 20.265], [7.038, 0.469, 19.426], [7.081, 9.216, 24.481], [3.412, 6.174, 16.386], [1.851, 4.601, 22.651], [0.092, 6.772, 23.899], [7.093, 3.684, 21.148], [7.107, 5.588, 22.152], [0.098, 3.662, 21.132], [8.819, 1.824, 19.629], [8.978, 7.068, 18.08], [5.34, 9.696, 22.62], [3.594, 0.513, 19.402], [0.046, 8.927, 20.413], [0.206, 5.588, 18.142], [8.854, 7.878, 19.971], [5.344, 2.704, 21.548], [1.838, 8.027, 23.761], [4.016, 10.158, 15.69], [8.769, 4.519, 18.742], [0.088, 1.102, 21.35], [8.844, 7.12, 21.954], [8.835, 9.691, 22.635], [3.676, 5.595, 18.323], [9.894, 9.869, 15.194], [1.928, 10.37, 15.057], [1.779, 1.848, 19.535], [8.563, 8.841, 16.614], [8.796, 0.504, 13.748], [1.661, 2.004, 15.524], [1.308, 8.742, 11.254], [0.636, 6.25, 16.224], [10.19, 8.124, 10.018], [1.809, 0.674, 10.331], [5.393, 4.614, 18.331], [10.408, 2.05, 10.804], [0.236, 4.053, 14.439], [4.796, 8.158, 16.158], [3.357, 7.475, 12.698], [6.473, 4.63, 14.464], [5.37, 1.695, 19.766], [5.71, 2.275, 15.395], [6.628, 9.616, 16.063]]}, "notes_on_the_results": {"known_limit": "Where our DFT code holds a lanthanide's 4f shell in the core, it uses pslibrary's PAW files with an added f projector. That projector was set by agreement with VASP, so a repeat in VASP isn't wholly independent. "}, "run_times": ["melt and quench of 2 cells with the learned potential PET-MAD, 64 runs (163 atoms): 2,041 to 4,757 s each on 4 vCPUs (AMD EPYC, Intel Xeon).", "r²SCAN relaxation in our DFT code, 128 runs (163 atoms): 119 to 1,450 s each on 16 vCPUs (AMD EPYC, Intel Xeon).", "HSE06 single point in our DFT code, 4 runs (163 atoms): 458 to 1,595 s each on 16 vCPUs (AMD EPYC, Intel Xeon)."]}